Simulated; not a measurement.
{"formula": "ThC", "space_group": "Fm-3m", "property": "a structure, formation energy and energy above competing phases from up to four learned potentials", "method": {"name": "a look by learned potentials, starting from the crystal as relaxed in r²SCAN", "program": "UPET 0.3.1; MACE 0.3.16; ASE 3.30", "run_in": "the learned potential PET-MAD", "as_run": ["Learned potentials relaxed the crystal again, with its symmetry kept, so the structure and all values here come from their relaxations and not from DFT's. They give no moments and no gap. This is PET-MAD's structure."], "in_general": "Up to four learned potentials, and not DFT, relax the crystal, its elements and its likeliest competing phases: PET-MAD 1.6 and PET-OMATPES, which learned r²SCAN, and PET-OMat and MACE-MPA-0, which learned PBE. The first that suits it gives the values. None has dispersion or tells magnetic orders apart. For nine in ten dense, nonmagnetic crystals, volume was within 1% of r²SCAN's, and energy above competing phases within 25 meV per atom. ASE relaxes each structure, and our own scripts compare their energies. A gas is taken as a solid, with a fixed correction to r²SCAN's gas in the potentials that learned that functional."}, "notes": ["potential | learned from | space group | volume (Å³ per atom) | formation energy (eV per atom) | height above the lowest mixture (meV per atom)", "Fixed settings of the potentials' relaxations of a crystal and its competing phases, unless a run says otherwise: BFGS moves the atoms and the cell together, in steps of up to 0.15 Å, until the forces are under 0.003 eV/Å or ten energies in a row lie within 0.04 meV per atom. It stops after 300 steps, or fewer in a cell of over 20 atoms, and has then settled only if its energy moved by under 2 meV per atom in the last fifth of those steps."], "caution": "Some of these results are doubtful; see the notes after them.", "structure": {"cell": {"a": 5.364}, "sites": [["Th", "4a", 0, 0, 0], ["C", "4b", 0.5, 0.5, 0.5]], "relaxed_in": "r²SCAN", "starting_structure": "a calculated one from the Materials Project"}, "values": {"volume_in_a_learned_potential_at_its_own_relaxed_structure_in_Å³_per_atom": 18.41, "formation_energy_in_a_learned_potential_at_its_own_relaxed_structures_in_eV_per_atom": -0.483, "energy_above_competing_phases_in_a_learned_potential_at_its_own_relaxed_structures_in_meV_per_atom": -5}, "notes_on_the_results": {"notes": ["Learned potentials relaxed the crystal again, with its symmetry kept, so the structure and all values here come from their relaxations and not from DFT's. They give no moments and no gap. This is PET-MAD's structure.", "Relaxed ThC: space group Fm-3m, 2 atoms in the primitive cell, 18.41 Å³ per atom, 11.00 g/cm³", "{\"group\": \"Fm-3m\", \"cell\": {\"a\": 5.281}, \"sites\": [[\"Th\", \"4a\", 0, 0, 0], [\"C\", \"4b\", 0.5, 0.5, 0.5]]}", "Neighbours: Th has 6 C at 2.64 Å and 12 Th at 3.73 Å [ThC₆ octahedron]. C has 6 Th at 2.64 Å.", "PET-MAD | r²SCAN | Fm-3m | 18.41 | −0.483 | −5", "PET-OMATPES | r²SCAN | Fm-3m | 19.29 | −0.432 | 0", "PET-OMat | PBE | Fm-3m | 19.17 | −0.290 | 12", "MACE-MPA-0 | PBE | Fm-3m | 19.06 | −0.263 | 12", "Each potential's energies are on its own scale. It relaxed the elements too, and the listed phases that were likeliest to compete: 7 compounds of other formulas. In PET-MAD the energy above these competing phases is −5 meV per atom, which is the height above the mixture.", "In PET-MAD, the lowest mixture is 79% Th₁₀C₉ (structure by analogy, space group C2/c) and 21% Th₂C₃ (from the Materials Project, space group I-43d), by atoms. In PET-OMATPES, PET-OMat and MACE-MPA-0, it is 86% Th₁₀C₉ (structure by analogy, space group C2/c) and 14% ThC₂ (from the Materials Project, space group C2/c), by atoms.", "The two that learned r²SCAN differ by 5% in volume, so the structure above is doubtful, and the other's may be the nearer to r²SCAN's own.", "Relaxing the crystal took 2 steps in PET-MAD, 3 steps in PET-OMATPES (from PET-MAD's result), 2 steps in PET-OMat and 2 steps in MACE-MPA-0."], "on_the_method": {"caveats": ["The two that learned r²SCAN differ by 5% in volume, so the structure above is doubtful, and the other's may be the nearer to r²SCAN's own."]}}, "run_times": {"this_calculation": ["The learned potentials MACE-MPA-0, PET-MAD, PET-OMat and PET-OMATPES, relaxation in each, 12 runs: from 17 s (2 atoms) to 35 s (6 atoms) on 4 vCPUs (AMD EPYC), summing to 5.3 min."]}}